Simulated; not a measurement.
{"formula": "YIr6Ge3Si", "space_group": "P-6m2", "property": "optical response and colour of a metal", "method": {"name": "r²SCAN", "program": "dft", "known_error": "In our tests on 21 metals, its reflectance near 633 nm missed the measured one by 4 percentage points in the median, but by 19 to 28 in copper, TiN and AuAl₂, and in an earlier test by 38 in VN."}, "notes": ["The spectrum is that of independent particles, without local fields or spin–orbit coupling. The free electrons' damping isn't calculated, but taken as 0.1 eV. The transitions between bands are smeared by 0.1 eV, and their lifetimes, which would smooth peaks and dips, are left out.", "A reflectance is a flat surface's at normal incidence, and the colour is that of its mirror reflection in daylight. They and ε are means over polarisations. The film is free-standing and has that mean ε, and the sunlight is AM1.5G. The sphere is far smaller than the wavelength, and a value for a range is a mean over photon energy. The dip is the lowest clear local minimum from 390 to 750 nm, and its place is only rough.", "The lowest plasmon is taken as the first energy at which ε₁ rises through zero with an ε₂ under 2, or under 5 if that zero is sharp. The strongest peak of energy loss can lie far higher. Over 8 eV ε₁ often grazes zero, so the plasmon can be many eV wide, and another zero could have counted. Its energy hasn't been tested against measurement."], "values": {"unscreened_plasma_energy_of_free_electrons_eV": 2.8, "least_unscreened_plasma_energy_over_polarisations_eV": 2.56, "polarisation_of_plasmon_and_onset": "along c", "lowest_plasmon_eV": 21.75, "interband_onset_eV": null, "reflectance_percent": {"450 nm": 45, "550 nm": 47, "633 nm": 50, "650 nm": 50}, "permittivity_at_633_nm": {"ε1": 7.7, "ε2": 21}, "dip_in_reflectance": {"wavelength_nm": 460, "reflectance_percent": 45}, "interband_ε2": {"0.5 eV": 44, "0.75 eV": 30, "1 eV": 25, "1.25 eV": 24, "1.5 eV": 21, "2 eV": 20, "3 eV": 19, "5 eV": 11}, "colour_CIELAB": {"L*": 75, "a*": 1, "b*": 2, "C*": 2}, "sunlight_absorbed_by_an_opaque_piece_percent": 49, "daylight_through_a_10_nm_film_percent": 24, "width_of_hyperbolic_range_eV": 0.0, "absorption_of_a_small_sphere_in_water_um2_per_um3": {"400 to 700 nm": 11, "700 to 1350 nm": 4.8}, "mean_interband_ε2_from_800_to_2500_nm": 27}, "structure": {"cell": {"a": 7.113, "c": 3.858}, "sites": [["Y", "1a", 0, 0, 0], ["Ir", "3j", 0.5303, 0.4697, 0], ["Ir", "3k", 0.2018, 0.7982, 0.5], ["Ge", "3k", 0.8058, 0.1942, 0.5], ["Si", "1c", "1/3", "2/3", 0]], "relaxed_in": "r²SCAN", "starting_structure": "a guess, made by putting other elements into another crystal's structure, and relaxing or resizing it with learned potentials"}, "ground_state": {"method": "r²SCAN", "program": "dft", "energy_above_hull_meV_per_atom": 0, "magnetic_order": "none"}, "notes_on_the_results": {"notes": ["The free electrons' plasma energy is 2.80 eV (2.6 across c and 3.2 along c). The plasmon is given for light polarised along c, where the crystal conducts best. That polarisation's ε₁ first rises through zero at 0.68 eV, but with an ε₂ of 19 that is too damped to count as a plasmon. The lowest zero that is sharp, or has little loss, is the plasmon at 21.75 eV.", "For light polarised along c, the ε₂ of the transitions between bands is already over 1 at 0.3 eV, the lowest energy that is looked at, so no onset is given. A clear window, in which it stays under 1 just above the plasmon, is looked for only where the plasmon lies under 5 eV.", "The absorption of a small sphere of it in water has no strong, clear peak between 0.5 and 5 eV, but rises to 39 μm² per μm³ by 5 eV. The sphere's plasmon needs ε₁ near −3.5 and a small ε₂.", "From 5.98 eV to 6.79 eV, ε₁ is negative for one polarisation and positive for another, and that is the widest of several such stretches. But to count as hyperbolic it has to be larger in size than ε₂ in both, and no such range is 0.05 eV wide. Within that stretch it comes nearest at 6.36 eV, where ε is 1.5 + 8.9i across c and −1.2 + 8.7i along c."]}, "run_times": {"this_property": ["r²SCAN single point with independent-particle optics (11 atoms, 396 k-points, 167 bands, k·p interpolation between the k-points): 2.1 min on 4 vCPUs (AMD EPYC)."]}}